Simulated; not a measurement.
{"formula": "NaBa3Y3Si6O20", "space_group": "Ama2", "property": "electric field gradients and quadrupole couplings", "method": {"name": "r²SCAN", "program": "dft", "known_error": "In our tests on 74 crystals, 83 quadrupole couplings of various elements lay typically 10% from the measured ones, and within 25% four times in five, though small ones can be far off."}, "notes": ["The gradients are for atoms at rest. Vzz is the tensor's principal value of largest size. A coupling is the size of eQVzz/h, for the isotope's tabulated quadrupole moment Q (Stone, IAEA, INDC(NDS)-0833, 2021). A site's number counts its element's sites in the structure's order.", "The remaining notes are on the crystal's structure and ground state.", "The gap in r²SCAN is typically 20 to 30% too narrow, by our tests."], "caution": "Some of these results are doubtful; see the notes after them.", "values": {"sites": {"Na": {"Vzz_1e21_V_per_m2": -0.69, "asymmetry": 0.22, "Vzz_axis": "at 31° to its shortest bond (to O)", "isotope": "23Na", "quadrupole_coupling_size_MHz": 1.72, "highest_NQR_line_MHz": 0.869}, "Ba1": {"Vzz_1e21_V_per_m2": -4.56, "asymmetry": 0.99, "isotope": "137Ba", "quadrupole_coupling_size_MHz": 26.0, "highest_NQR_line_MHz": 15.0}, "Ba2": {"Vzz_1e21_V_per_m2": 10.8, "asymmetry": 0.45, "isotope": "137Ba", "quadrupole_coupling_size_MHz": 61.6, "highest_NQR_line_MHz": 31.8}, "Y1": {"Vzz_1e21_V_per_m2": -10.4, "asymmetry": 0.07}, "Y2": {"Vzz_1e21_V_per_m2": 5.14, "asymmetry": 0.94}, "Si1": {"Vzz_1e21_V_per_m2": -3.62, "asymmetry": 0.16}, "Si2": {"Vzz_1e21_V_per_m2": 4.16, "asymmetry": 0.68}, "Si3": {"Vzz_1e21_V_per_m2": -2.19, "asymmetry": 0.88}, "Si4": {"Vzz_1e21_V_per_m2": -2.59, "asymmetry": 0.93}, "O1": {"Vzz_1e21_V_per_m2": 8.8, "asymmetry": 0.1, "isotope": "17O", "quadrupole_coupling_size_MHz": 5.45, "highest_NQR_line_MHz": 1.63}, "O2": {"Vzz_1e21_V_per_m2": 4.48, "asymmetry": 0.08, "isotope": "17O", "quadrupole_coupling_size_MHz": 2.77, "highest_NQR_line_MHz": 0.831}, "O3": {"Vzz_1e21_V_per_m2": 7.22, "asymmetry": 0.3, "isotope": "17O", "quadrupole_coupling_size_MHz": 4.47, "highest_NQR_line_MHz": 1.32}, "O4": {"Vzz_1e21_V_per_m2": 4.4, "asymmetry": 0.13, "isotope": "17O", "quadrupole_coupling_size_MHz": 2.72, "highest_NQR_line_MHz": 0.814}, "O5": {"Vzz_1e21_V_per_m2": 3.59, "asymmetry": 0.3, "isotope": "17O", "quadrupole_coupling_size_MHz": 2.22, "highest_NQR_line_MHz": 0.656}, "O6": {"Vzz_1e21_V_per_m2": 3.29, "asymmetry": 0.32, "isotope": "17O", "quadrupole_coupling_size_MHz": 2.04, "highest_NQR_line_MHz": 0.6}, "O7": {"Vzz_1e21_V_per_m2": 4.04, "asymmetry": 0.09, "isotope": "17O", "quadrupole_coupling_size_MHz": 2.5, "highest_NQR_line_MHz": 0.749}, "O8": {"Vzz_1e21_V_per_m2": 3.71, "asymmetry": 0.68, "isotope": "17O", "quadrupole_coupling_size_MHz": 2.29, "highest_NQR_line_MHz": 0.64}, "O9": {"Vzz_1e21_V_per_m2": 3.6, "asymmetry": 0.1, "isotope": "17O", "quadrupole_coupling_size_MHz": 2.23, "highest_NQR_line_MHz": 0.666}, "O10": {"Vzz_1e21_V_per_m2": 3.39, "asymmetry": 0.08, "isotope": "17O", "quadrupole_coupling_size_MHz": 2.1, "highest_NQR_line_MHz": 0.628}, "O11": {"Vzz_1e21_V_per_m2": 4.33, "asymmetry": 0.21, "isotope": "17O", "quadrupole_coupling_size_MHz": 2.68, "highest_NQR_line_MHz": 0.796}, "O12": {"Vzz_1e21_V_per_m2": 6.98, "asymmetry": 0.44, "isotope": "17O", "quadrupole_coupling_size_MHz": 4.32, "highest_NQR_line_MHz": 1.25}}}, "structure": {"cell": {"a": 14.692, "b": 23.703, "c": 5.516}, "sites": [["Na", "4b", 0.25, 0.1113, -0.003], ["Ba", "4b", 0.25, 0.4199, 0.0658], ["Ba", "8c", 0.1135, 0.2567, 0.0655], ["Y", "4a", 0, 0, 0.6379], ["Y", "8c", 0.0305, 0.3905, 0.6417], ["Si", "4b", 0.25, 0.1894, 0.5463], ["Si", "4b", 0.25, 0.3214, 0.5949], ["Si", "8c", 0.0565, 0.1495, 0.6019], ["Si", "8c", 0.1384, 0.0003, 0.0762], ["O", "4b", 0.25, 0.0118, 0.0765], ["O", "4b", 0.25, 0.1895, 0.2596], ["O", "4b", 0.25, 0.2524, 0.6741], ["O", "4b", 0.25, 0.3235, 0.304], ["O", "8c", 0.0009, 0.3299, 0.3355], ["O", "8c", 0.0309, 0.1879, 0.3674], ["O", "8c", 0.0351, 0.0866, 0.5076], ["O", "8c", 0.0869, 0.0568, 0.9928], ["O", "8c", 0.1066, 0.4738, 0.8332], ["O", "8c", 0.1122, 0.4522, 0.3743], ["O", "8c", 0.1614, 0.3472, 0.732], ["O", "8c", 0.1646, 0.1575, 0.6779]], "relaxed_in": "r²SCAN", "starting_structure": "a calculated one from the Materials Project"}, "ground_state": {"method": "r²SCAN", "program": "dft", "energy_above_hull_meV_per_atom": 0, "magnetic_order": "none"}, "notes_on_the_results": {"notes": ["Where the asymmetry is near 1, Vzz's sign and axis say little."]}, "run_times": {"this_property": ["r²SCAN single point with electric field gradients (66 atoms, 40 k-points): 36 s on 16 vCPUs (AMD EPYC)."]}}